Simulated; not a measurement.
{"formula": "BaIn2Se4", "space_group": "I422", "property": "electric field gradients and quadrupole couplings", "method": {"name": "r²SCAN+rVV10", "program": "dft", "known_error": "In our tests on 74 crystals, 83 quadrupole couplings of various elements lay typically 10% from the measured ones, and within 25% four times in five, though small ones can be far off."}, "notes": ["The gradients are for atoms at rest. Vzz is the tensor's principal value of largest size. A coupling is the size of eQVzz/h, for the isotope's tabulated quadrupole moment Q (Stone, IAEA, INDC(NDS)-0833, 2021).", "Spin–orbit coupling is left out, which can move the gradients at and beside In. In our tests it moved some heavy elements' by next to nothing, and Bi's in Bi₂Se₃ by over half.", "The remaining notes are on the crystal's structure and ground state.", "The gap in r²SCAN+rVV10 is typically 20 to 30% too narrow, by our tests."], "caution": "The crystal's structure or ground state is in some doubt; see the notes after the results.", "structure": {"cell": {"a": 8.036, "c": 6.711}, "sites": [["Ba", "2a", 0, 0, 0], ["In", "4c", 0, 0.5, 0], ["Se", "8j", 0.1755, 0.6755, 0.25]], "relaxed_in": "r²SCAN+rVV10", "starting_structure": "a calculated one from the Alexandria database"}, "values": {"sites": {"Ba": {"Vzz_1e21_V_per_m2": 1.69, "asymmetry": 0.0, "isotope": "137Ba", "quadrupole_coupling_size_MHz": 9.64, "highest_NQR_line_MHz": 4.82}, "In": {"Vzz_1e21_V_per_m2": -3.1, "asymmetry": 0.37, "Vzz_axis": "along c", "isotope": "115In", "quadrupole_coupling_size_MHz": 57.9, "highest_NQR_line_MHz": 9.55}, "Se": {"Vzz_1e21_V_per_m2": -23.2, "asymmetry": 0.18}}}, "ground_state": {"method": "r²SCAN+rVV10", "program": "dft", "energy_above_hull_meV_per_atom": 28, "magnetic_order": "none"}, "notes_on_the_results": {"notes": ["By Löwdin's projections, In's p orbital along the axis of Vzz holds 0.52 electrons, and the two across it 0.54 each on average. These counts move charge from anions to cations, so they compare only between sites with like neighbours, and to about 0.03 electron. In our tests an imbalance of under 0.2 electron followed the gradient poorly.", "The remaining notes are on the crystal's structure and ground state.", "The crystal lies 28 meV per atom above another structure of this formula, one from the Materials Project in space group Fddd."]}, "run_times": {"this_property": ["r²SCAN+rVV10 single point with electric field gradients (7 atoms, 192 k-points): 14 s on 4 vCPUs (AMD EPYC).", "r²SCAN+rVV10 single point (7 atoms, 192 k-points): 24 s on 4 vCPUs (AMD EPYC).", "Together these used 2.5 vCPU-minutes."]}}